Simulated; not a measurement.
{"formula": "Mg2(BO3)F", "space_group": "Pnma", "property": "surface energy and band edges", "of": {"face": "(1 1 0)", "termination": "half a plane of O2F2, with Mg at 0.25 Å beneath it as cut"}, "method": {"name": "r²SCAN on a slab, with HSE06 for the band edges that are marked so", "program": "dft", "known_error": "In our tests on ten faces, ionisation energies were on average 0.4 eV off in HSE06 and 0.8 in r²SCAN, and up to 1.1 and 1.7 too low (MgO), and seven faces' affinities 0.3 and 0.4 eV off on average, and up to 0.9 and 1.2; the surface energy is untested."}, "notes": ["The band edges are the crystal's own, and leave out the face's states in the gap.", "The cut leaves half of one plane on each side, and a face that ends in a whole plane can have very different values.", "The cut breaks 13.0 Mg–O (2.00 to 2.13 Å) and 4.3 Mg–F (2.07 Å) bonds per nm², for the two new faces together.", "The slab is bare and stoichiometric. A learned potential (PET-OMat) chose its cut and starting positions, from which r²SCAN relaxed it, with its middle held. A reconstruction may have been missed.", "The remaining notes are on the crystal's structure and ground state.", "The gap in r²SCAN is typically 20 to 30% too narrow, by our tests."], "values": {"surface_energy_J_per_m2": 1.05, "ionisation_energy_eV": 6.17, "electron_affinity_eV": 0.77, "ionisation_energy_hse06_eV": 7.05, "electron_affinity_hse06_eV": 0.51, "gap_at_face_eV": 4.13, "filled_surface_states_above_valence_top_eV": 0.49, "empty_surface_states_below_conduction_bottom_eV": 0.79, "tensile_surface_stress_averaged_over_directions_N_per_m": 1.1, "outer_atoms_move_out_from_slab_middle_A": {"O": 0.07, "F": 0.26}}, "structure": {"cell": {"a": 9.328, "b": 3.091, "c": 9.41}, "sites": [["Mg", "4c", 0.1017, 0.25, 0.1813], ["Mg", "4c", 0.1345, 0.25, 0.57], ["B", "4c", 0.173, 0.25, 0.87], ["O", "4c", 0.0285, 0.25, 0.8571], ["O", "4c", 0.2387, 0.25, 0.0025], ["O", "4c", 0.2569, 0.25, 0.7483], ["F", "4c", 0.0081, 0.25, 0.39]], "relaxed_in": "r²SCAN", "starting_structure": "a measured one from the Crystallography Open Database", "slab": {"atoms": 168, "thickness_A": 17.6, "surface_cell": {"a": 9.41, "b": 9.83, "gamma": 90.0}}}, "ground_state": {"method": "r²SCAN", "program": "dft", "energy_above_hull_meV_per_atom": 4, "magnetic_order": "none"}, "notes_on_the_results": {"notes": ["Another cut of this face gives 1.04 J/m²."]}, "run_times": {"this_property": ["The learned potential PET-OMat, first guess at the structure, which DFT may not use (28 atoms): 20 s on 4 vCPUs (AMD EPYC).", "The learned potential PET-OMat, screening and relaxations of candidate slabs, 4 runs: from 4.8 min (at most 128 atoms, 1 face) to 17 min (at most 128 atoms, 14 faces) on 16 vCPUs, summing to 34 min.", "r²SCAN relaxation in a fixed cell, 10 runs (4 k-points, cell with vacuum): from 29 s (112 atoms, 6 steps) to 74 s (168 atoms, 5 steps) on 16 vCPUs (AMD EPYC), summing to 8.7 min.", "r²SCAN single point, 15 runs (cell with vacuum): from 14 s (112 atoms, 4 k-points) to 79 s (168 atoms, 9 k-points) on 16 vCPUs, summing to 11 min.", "r²SCAN single point, 3 runs (28 atoms): from 12 s (60 k-points) to 22 s (81 k-points) on 4 vCPUs, summing to 56 s.", "r²SCAN single point with band energies, 5 runs (168 atoms, cell with vacuum): from 1.9 min (6 k-points, bands at 12 k-points) to 2.8 min (9 k-points, bands at 12 k-points) on 16 vCPUs (AMD EPYC), summing to 11 min.", "r²SCAN single point with band energies, 2 runs (28 atoms, bands at 1 k-point): 10 s (24 k-points) and 10 s (32 k-points) on 4 vCPUs (AMD EPYC).", "HSE06 single point with band energies (28 atoms, 24 k-points, bands at 2 k-points): 15 s on 16 vCPUs (AMD EPYC).", "HSE06 single point, 5 runs (112 atoms, 4 k-points, cell with vacuum): 2.7 to 2.9 min each on 16 vCPUs (AMD EPYC), summing to 14 min.", "Together these used 21 vCPU-hours.", "These runs were for 5 cuts of its faces together."]}}